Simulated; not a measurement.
{"formula": "Mg5Pd", "space_group": "Pmma", "property": "optical response and colour of a metal", "method": {"name": "r²SCAN", "program": "dft", "known_error": "In our tests on 21 metals, its reflectance near 633 nm missed the measured one by 4 percentage points in the median, but by 19 to 28 in copper, TiN and AuAl₂, and in an earlier test by 38 in VN."}, "notes": ["The spectrum is that of independent particles, without local fields or spin–orbit coupling. The free electrons' damping isn't calculated, but taken as 0.1 eV. The transitions between bands are smeared by 0.1 eV, and their lifetimes, which would smooth peaks and dips, are left out.", "A reflectance is a flat surface's at normal incidence, and the colour is that of its mirror reflection in daylight. They and ε are means over polarisations. The film is free-standing and has that mean ε, and the sunlight is AM1.5G. The sphere is far smaller than the wavelength, and a value for a range is a mean over photon energy.", "The lowest plasmon is taken as the first energy at which ε₁ rises through zero with an ε₂ under 2, or under 5 if that zero is sharp. The strongest peak of energy loss can lie far higher. Over 8 eV ε₁ often grazes zero, so the plasmon can be many eV wide, and another zero could have counted. Its energy hasn't been tested against measurement."], "caution": "The crystal's structure or ground state is in some doubt; see the notes after the results.", "structure": {"cell": {"a": 9.472, "b": 3.219, "c": 8.035}, "sites": [["Mg", "2a", 0, 0, 0], ["Mg", "2e", 0.25, 0, 0.4433], ["Mg", "2f", 0.25, 0.5, 0.1047], ["Mg", "4j", 0.0498, 0.5, 0.6823], ["Pd", "2e", 0.25, 0, 0.8234]], "relaxed_in": "r²SCAN", "starting_structure": "a calculated one from the Alexandria database"}, "values": {"unscreened_plasma_energy_of_free_electrons_eV": 6.07, "least_unscreened_plasma_energy_over_polarisations_eV": 5.82, "polarisation_of_plasmon_and_onset": "along a", "lowest_plasmon_eV": 10.65, "interband_onset_eV": null, "reflectance_percent": {"450 nm": 81, "550 nm": 83, "633 nm": 84, "650 nm": 84}, "permittivity_at_633_nm": {"ε1": -24, "ε2": 13}, "interband_ε2": {"0.5 eV": 111, "0.75 eV": 54, "1 eV": 39, "1.25 eV": 32, "1.5 eV": 30, "2 eV": 12, "3 eV": 4.3, "5 eV": 1.8}, "plasmonic_quality_−ε1/ε2_at_633_nm": 1.8, "colour_CIELAB": {"L*": 93, "a*": 0, "b*": 2, "C*": 2}, "sunlight_absorbed_by_an_opaque_piece_percent": 17, "daylight_through_a_10_nm_film_percent": 27, "width_of_hyperbolic_range_eV": 0.0, "absorption_of_a_small_sphere_in_water_um2_per_um3": {"400 to 700 nm": 11, "700 to 1350 nm": 2.3}, "mean_interband_ε2_from_800_to_2500_nm": 46}, "ground_state": {"method": "r²SCAN", "program": "dft", "energy_above_hull_meV_per_atom": 52, "magnetic_order": "none"}, "notes_on_the_results": {"notes": ["The free electrons' plasma energy is 6.07 eV (6.5 along a, 5.9 along b and 5.8 along c). The plasmon is given for light polarised along a, where the crystal conducts best. With the transitions between bands, the lowest plasmon lies at 10.65 eV, where that polarisation's ε₁ rises through zero and ε₂, with the free electrons' part, is 0.63.", "For light polarised along a, the ε₂ of the transitions between bands is already over 1 at 0.3 eV, the lowest energy that is looked at, so no onset is given. A clear window, in which it stays under 1 just above the plasmon, is looked for only where the plasmon lies under 5 eV.", "At 633 nm, depending on the polarisation, it reflects 83% along a, 87% along b and 82% along c, a contrast of 5 points.", "The absorption of a small sphere of it in water has no strong, clear peak between 0.5 and 5 eV, but rises to 297 μm² per μm³ by 5 eV. The sphere's plasmon needs ε₁ near −3.5 and a small ε₂.", "The remaining notes are on the crystal's structure and ground state.", "The crystal's relaxation moved far from the starting structure.", "Another structure of this formula, one from Alexandria in space group P4/mmm, lies 13 meV per atom below the crystal."]}, "run_times": {"this_property": ["r²SCAN single point with independent-particle optics (12 atoms, 240 k-points, 120-point k-mesh for the optics, 151 bands, k·p interpolation between the k-points): 7.2 min on 4 vCPUs (Intel Xeon)."]}}